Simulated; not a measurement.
{"formula": "Ag2NiAlF7", "space_group": "Imma", "property": "electronic permittivity and Born charges", "method": {"name": "HSE06 perturbation theory, with the ions held, on the structure from r²SCAN+U (U = 2.4 eV on Ni), in its magnetic order", "program": "dft", "known_error": "In our tests of HSE06 on 15 magnetic insulators, beside four in which it gave no value or didn't finish, the electronic permittivity was typically 6% from the measured one, and no crystal's mean error was much over 10%, except in two compounds of Eu, whose values were 20 and 51% too high."}, "notes": ["The indices and the reflectance, at normal incidence, hold well below the gap and above the vibrations, and the polarisability is by Clausius and Mossotti's relation. A single permittivity is a mean over directions, and the single index and the reflectance follow from the mean electronic permittivity. The principal indices are listed lowest first, and the birefringence is their spread.", "Tensors have x along a and y in the plane of a and b, and a Born tensor is that of the atom at its site's listed position, with a row for each direction of the field. An element's sites are numbered in the structure's order.", "The structure's stability wasn't tested in HSE06.", "The remaining notes are on the crystal's structure and ground state.", "In our tests on five chlorides and bromides, the gap in r²SCAN with a U was up to 1.5 eV too narrow. We have tested no fluoride, whose gap may be several eV too narrow.", "r²SCAN+U can choose the wrong magnetic order, or give one to a crystal that really has none."], "structure": {"cell": {"a": 7.191, "b": 10.039, "c": 7.599}, "sites": [["Ag", "4a", 0, 0, 0], ["Ag", "4c", 0.25, 0.25, 0.25], ["Ni", "4d", 0.25, 0.25, 0.75], ["Al", "4b", 0, 0, 0.5], ["F", "4e", 0, 0.25, 0.8633], ["F", "8h", 0, 0.0877, 0.2902], ["F", "16j", 0.1807, 0.111, 0.5733]], "relaxed_in": "r²SCAN+U (U = 2.4 eV on Ni)", "starting_structure": "a calculated one from the Materials Project"}, "values": {"electronic_permittivity": 2.42, "refractive_index": 1.55, "principal_refractive_indices": [1.55, 1.553, 1.561], "birefringence": 0.01, "reflectance_below_the_gap": 0.047, "electronic_polarisability_Å3_per_formula_unit": 10.5, "electronic_permittivity_tensor": [[2.44, 0, 0], [0, 2.41, 0], [0, 0, 2.4]], "born_charges_e": [{"site": "Ag1", "mean": 1.38, "tensor": [[1.38, 0, 0], [0, 1.34, 0.04], [0, 0, 1.42]]}, {"site": "Ag2", "mean": 1.36, "tensor": [[1.47, 0, -0.15], [0, 1.41, 0], [-0.13, 0, 1.2]]}, {"site": "Ni", "mean": 2.17, "tensor": [[2.16, 0, -0.14], [0, 2.12, 0], [-0.03, 0, 2.23]]}, {"site": "Al", "mean": 3.06, "tensor": [[3.11, 0, 0], [0, 3.06, -0.18], [0, -0.13, 3.01]]}, {"site": "F1", "mean": -1.15, "tensor": [[-1.5, 0, 0], [0, -1.01, 0], [0, 0, -0.93]]}, {"site": "F2", "mean": -1.16, "tensor": [[-1.03, 0, 0], [0, -1.12, 0.13], [0, 0.13, -1.33]]}, {"site": "F3", "mean": -1.13, "tensor": [[-1.14, -0.22, -0.11], [-0.23, -1.17, -0.26], [-0.13, -0.26, -1.07]]}]}, "ground_state": {"method": "r²SCAN+U", "program": "dft", "energy_above_hull_meV_per_atom": 1, "magnetic_order": "antiferromagnetic"}, "run_times": {"this_property": ["HSE06 single point (22 atoms, 16 k-points, spin-polarised): 41 s on 16 vCPUs (AMD EPYC).", "HSE06 DFPT permittivity and Born charges with their ground state (22 atoms, 16 k-points, further k-points of its own for the field's response, spin-polarised): 5.5 min on 32 vCPUs (AMD EPYC).", "Together these used 3.1 vCPU-hours."]}}